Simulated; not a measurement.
{"material": "amorphous La₂O₃", "defect": "Na in place of La", "method": "These results are calculated by density functional theory, in the hybrid HSE06 unless a key names another functional. The film is modelled by 6 periodic cells, with no surface, which were chosen from 9 for a low energy and a wide gap. First the learned potential PET-MAD-S 1.6 quenched them from the melt at about 400 K/ps, with springs to keep hot anions from pairing. r²SCAN then aged each by keeping whichever of over 100 local disturbances lowered it, and r²SCAN+rVV10 relaxed it to zero stress. Plain r²SCAN then relaxed its atoms once more. Each site is a random La atom of a cell. The film only relaxes about the defect, and isn't melted or annealed with it, so an impurity that was there during growth may be bonded otherwise. Our plane-wave PAW DFT code relaxed each charge at fixed volume and spin, first in r²SCAN (500 eV) from distorted starts and from the neighbouring charges' structures, and then in HSE06 (450 eV) from the best of those, at Γ. Spin–orbit coupling and zero-point motion are left out. Charged cells have Kumagai and Oba's correction, and vertical levels that of Gake et al., both in our own code, with the film's dielectric constants from perturbation theory in r²SCAN, at Γ in one to three of its cells.", "known_error": "In our tests, mostly on vacancies, H and main-group guests in oxides and nitrides, a site's thermodynamic level in HSE06 moved by 0.05 eV in VASP at the same structures (root mean square), by 0.2 in a cell four times as large, and by 0.2 with 60% more starts, which moved a mean of six sites by 0.1. Most hardly moved, and a few by 1 eV or more. Those starts moved HSE06's vertical levels by 0.4 eV, and formation energies in both HSE06 and r²SCAN by 0.2, apart from two sites in Si₃N₄. Where we compared them, HSE06's gaps of such cells lay from about 1.5 eV under measured ones (SiO₂ and AlN) to about 1 over (Nb₂O₅), so whether a level near an edge is in a real film's gap isn't settled.", "check_against_measurements": "In HSE06, eleven vertical levels in amorphous oxides were 0.9 eV from measured absorption, photoemission and detrapping energies (root mean square), which misses our bar of 0.6, though an absorption also has the attraction that these leave out. The error in a change was 1.2 eV, against 2.1 for predicting none. HSE06's thermodynamic levels in two silicate glasses failed against redox potentials in melts: under 80% of pairs were in order, and changes were worse than predicting none. A melt compensates each charge and these cells don't, and the errors follow the defect's charge, by about 1 eV for each unit.", "definitions": "A level is the Fermi level at which two relaxed charges are equal in energy, whatever barrier lies between them. A vertical level keeps the atoms of its first charge, and has no attraction between electron and hole. Each method's edges are its own highest filled and lowest empty levels of the same cell with nothing added. They can be tail states, and they and the film's own traps can lie on the miscoordinated atoms that a fast quench leaves. U is the level at which a charge gains an electron less that at which it loses one. It is given only at sites where every carrier is on or beside the defect, and the spin on the Na changes in both steps with no bond between anions made or broken, so its mean needn't be the difference of the mean levels. A carrier counts as spread if under about half of it lies in a sphere of 15 atoms' volume. So small a cell can't hold a shallow, hydrogen-like state. A state with no unpaired electron is spin-restricted. Each method has its own state of each charge, which is the lowest that it found, except that one with a spread carrier has to be 0.7 eV lower to count, and one with a carrier trapped elsewhere 0.5 eV. Charges that weren't tried can be lower, as the film itself can trap further carriers. A bond is any contact within 0.45 Å of the covalent radii's sum that no third atom bridges at over 80°. Formation energies have the Fermi level at the method's own valence edge, and exchange atoms with bcc Na and double hcp La. They leave out what the glass itself gained, where undoing the defect shows a gain. If the Na held all the change, its formal valence would be the charge plus 3. An atom's spin or share is that in its Voronoi cell.", "charges_tried": ["0", "−1", "−2"], "site": "1 of 6", "caution": "Some of these results are doubtful; see the notes after them.", "place_angstrom": [1.86, 6.72, 3.96], "bonds_of_the_La_that_was_there_in_r2scan": "O at 2.28, O at 2.32, O at 2.33, O at 2.45, O at 2.70, O at 2.82 Å", "the_host_cells_atoms_by_number_of_bonds_in_r2scan": {"La": {"5": 2, "6": 22, "7": 17, "8": 1}, "O": {"3": 2, "4": 44, "5": 15, "6": 2}}, "structure_before_relaxing_made_from_the_r2scan_host": {"lattice_angstrom": [[12.027, 0.23, 0.23], [0.225, 12.414, -0.317], [0.245, -0.328, 12.133]], "positions_angstrom": {"La1": [8.21, 11.82, 6.51], "La2": [6.06, 0.1, 10.28], "La3": [2.31, 11.12, 9.7], "La4": [4.23, 10.18, 3.52], "La5": [5.82, 3.58, 11.82], "La6": [10.24, 11.91, 10.28], "La7": [8.06, 4.83, 2.61], "La8": [2.68, 5.59, 10.48], "La9": [1.64, 2.22, 10.28], "La10": [10.46, 7.85, 5.32], "La11": [8.44, 8.94, 8.68], "La12": [3.69, 0.41, 1.14], "La13": [8.68, 6.9, 11.78], "La14": [6.08, 7.59, 5.55], "La15": [1.89, 1.33, 4.78], "La16": [4.69, 2.47, 7.89], "La17": [10.92, 2.04, 8.06], "La18": [7.89, 3.05, 5.91], "La19": [10.48, 9.98, 0.78], "La20": [12.02, 8.44, 9.94], "La21": [5.65, 0.74, 4.33], "La22": [10.21, 0.74, 4.25], "La23": [6.44, 10.21, 0.36], "La24": [6.69, 5.4, 8.74], "La25": [4.8, 11.11, 6.89], "La26": [12.77, 10.44, 3.64], "La27": [10.15, 3.08, 11.61], "La28": [5.02, 7.0, 1.94], "La29": [11.16, 4.2, 4.68], "La30": [8.05, 9.98, 3.64], "La31": [2.45, 8.18, 7.1], "La32": [12.13, 0.87, 1.32], "La33": [2.09, 3.74, 1.67], "La34": [11.43, 6.48, 1.63], "La35": [10.75, 5.68, 8.29], "La36": [7.64, 1.15, 1.41], "La37": [1.79, 4.49, 6.97], "La38": [4.96, 8.41, 9.93], "La39": [-0.36, 10.62, 6.63], "La40": [4.68, 4.27, 4.52], "La41": [2.13, 8.89, 0.52], "O42": [6.67, 15.31, 3.55], "O43": [10.18, 0.83, 12.66], "O44": [6.18, 3.08, 9.66], "O45": [8.02, 11.68, 11.45], "O46": [12.71, 5.19, 3.24], "O47": [3.74, 9.72, 8.36], "O48": [10.08, 10.51, 5.04], "O49": [8.19, 8.41, 5.53], "O50": [3.61, -0.27, 5.23], "O51": [4.93, 5.98, 10.16], "O52": [11.24, 11.61, 2.31], "O53": [4.13, 9.05, 5.65], "O54": [0.99, 9.72, 8.24], "O55": [7.79, 3.27, 0.75], "O56": [0.81, 8.76, 5.38], "O57": [8.37, 9.17, 1.33], "O58": [9.26, 3.05, 3.93], "O59": [9.66, 4.15, 6.99], "O60": [2.84, 3.67, 8.86], "O61": [6.36, 1.2, 6.61], "O62": [0.34, 0.31, 9.21], "O63": [3.15, 6.08, 5.79], "O64": [12.26, -0.14, 5.5], "O65": [0.18, 1.83, 3.12], "O66": [6.65, 5.93, 0.74], "O67": [6.82, 10.91, 8.23], "O68": [5.76, 1.3, 12.34], "O69": [12.46, 2.97, 6.36], "O70": [11.65, 3.73, 9.54], "O71": [9.92, 6.11, 3.69], "O72": [10.47, 8.05, 7.76], "O73": [12.19, 3.25, 0.33], "O74": [6.25, 5.93, 3.83], "O75": [5.4, -0.7, 2.39], "O76": [9.75, 11.13, 8.1], "O77": [3.37, 2.08, 2.91], "O78": [2.57, 8.07, 10.4], "O79": [2.37, 11.26, 1.96], "O80": [3.37, 2.91, 5.96], "O81": [1.17, 6.3, 8.57], "O82": [11.95, 6.03, 6.03], "O83": [6.0, 8.74, 3.21], "O84": [3.52, 5.35, 2.78], "O85": [7.18, 8.46, 10.69], "O86": [1.92, 6.2, 12.65], "O87": [3.96, 0.41, 8.9], "O88": [8.23, 12.45, 3.33], "O89": [9.57, 5.42, 0.74], "O90": [2.79, 8.46, 2.81], "O91": [9.47, 1.61, 9.86], "O92": [2.41, 12.83, 11.41], "O93": [6.44, 10.93, 5.06], "O94": [6.06, 4.38, 6.74], "O95": [6.32, 7.57, 7.95], "O96": [8.83, 6.16, 9.56], "O97": [11.71, 8.67, 2.54], "O98": [3.4, 3.55, 11.76], "O99": [4.47, 8.76, 0.38], "O100": [9.95, 9.49, 10.46], "O101": [0.57, 10.22, 11.31], "O102": [11.13, 7.52, 11.95], "O103": [4.73, -1.43, 11.38], "O104": [9.4, 1.2, 6.42], "Na105": [1.86, 6.72, 3.96]}}, "gap_in_hse06_ev": 4.92, "gap_in_r2scan_ev": 3.86, "levels": [{"charges": "0/−1", "above_valence_edge_in_hse06_ev": 1.48, "below_conduction_edge_in_hse06_ev": 3.44, "above_valence_edge_in_r2scan_ev": 0.32, "notes_on_hse06": ["Here a carrier lies mainly on the film's atoms beyond the defect's first neighbours at charge −1, in a trap that the film has anyway or that the defect made."]}, {"charges": "−1/−2", "above_valence_edge_in_hse06_ev": 1.12, "below_conduction_edge_in_hse06_ev": 3.8, "above_valence_edge_in_r2scan_ev": 0.32, "notes_on_hse06": ["Here a carrier lies mainly on the film's atoms beyond the defect's first neighbours at charge −1, in a trap that the film has anyway or that the defect made."]}, {"charges": "0/−2", "above_valence_edge_in_hse06_ev": 1.3, "below_conduction_edge_in_hse06_ev": 3.62, "above_valence_edge_in_r2scan_ev": 0.32}], "states_in_hse06": [{"charge": "0", "unpaired_electrons": 0, "carriers": "on or beside the defect", "lowest_of_the_charges_tried_at_fermi_levels": "below 1.30 eV", "bonds_of_the_added_Na": "O at 2.24, O at 2.28, O at 2.36, O at 2.45 Å", "new_bonds_between_anions": ["O46–O71 at 1.45 Å"], "other_minima": [{"uncorrected_energy_over_this_in_hse06_ev": -0.33, "unpaired_electrons": 0, "carriers": "some trapped elsewhere in the film"}, {"uncorrected_energy_over_this_in_hse06_ev": 0.53, "unpaired_electrons": 0}, {"uncorrected_energy_over_this_in_hse06_ev": 0.75, "unpaired_electrons": 2, "carriers": "some trapped elsewhere in the film"}], "unpaired_electrons_tried_in_either_method": [0, 2], "starts": {"HSE06": 4, "r²SCAN": 31}, "largest_force_ev_per_angstrom": 0.017, "relaxed_positions_of_atoms_that_moved_over_0.15_angstrom": {"La3": [2.63, 10.99, 9.74], "La6": [10.5, 12.17, 10.26], "La7": [7.69, 4.66, 2.69], "La8": [2.8, 5.53, 10.36], "La9": [1.49, 2.19, 10.31], "La10": [10.75, 7.79, 5.81], "La11": [8.6, 9.3, 9.03], "La13": [8.54, 6.77, 12.07], "La14": [6.43, 7.83, 5.64], "La16": [4.54, 2.38, 7.88], "La17": [10.69, 2.22, 8.15], "La18": [7.76, 3.05, 6.03], "La19": [10.6, 10.11, 0.61], "La20": [12.26, 8.47, 9.91], "La22": [10.23, 0.59, 4.34], "La24": [6.93, 5.17, 8.75], "La26": [12.86, 10.31, 3.55], "La27": [10.01, 3.27, 11.74], "La28": [4.91, 7.05, 2.11], "La30": [8.27, 9.96, 3.57], "La31": [2.59, 8.2, 6.9], "La32": [12.17, 1.12, 1.51], "La33": [2.11, 4.04, 1.58], "La34": [11.56, 6.63, 1.35], "La35": [10.56, 5.67, 8.8], "La36": [7.64, 1.0, 1.28], "La37": [1.59, 4.5, 7.04], "La38": [5.15, 8.2, 9.88], "La39": [-0.15, 10.89, 6.73], "La40": [4.54, 4.55, 4.83], "La41": [2.28, 8.88, 0.45], "O42": [6.45, 15.42, 3.66], "O44": [6.05, 2.76, 9.65], "O46": [12.56, 5.47, 3.37], "O47": [4.0, 9.56, 8.31], "O48": [10.04, 10.79, 5.16], "O49": [8.61, 8.12, 5.0], "O50": [3.76, -0.2, 5.19], "O51": [5.1, 5.81, 10.08], "O53": [4.29, 9.06, 5.58], "O54": [1.21, 9.77, 8.19], "O56": [0.72, 8.88, 5.47], "O57": [8.55, 9.28, 1.31], "O58": [9.09, 3.53, 4.19], "O59": [9.08, 4.19, 7.59], "O60": [2.71, 3.56, 8.85], "O62": [0.15, 0.39, 9.05], "O63": [2.94, 6.07, 5.97], "O64": [12.4, -0.23, 5.38], "O65": [-0.14, 1.91, 3.34], "O66": [6.48, 5.82, 0.93], "O69": [12.31, 2.9, 6.39], "O71": [11.55, 6.43, 3.8], "O72": [10.38, 8.01, 8.1], "O74": [6.18, 6.13, 4.08], "O76": [9.88, 11.33, 8.14], "O77": [2.66, 1.98, 2.55], "O78": [2.8, 7.93, 10.31], "O80": [3.22, 2.93, 5.91], "O81": [1.09, 6.22, 8.69], "O82": [11.43, 5.72, 6.56], "O83": [6.13, 8.96, 2.85], "O84": [3.61, 5.23, 2.8], "O85": [7.36, 8.43, 10.78], "O86": [1.98, 6.05, 12.49], "O87": [3.95, 0.25, 8.87], "O89": [9.49, 5.49, 1.29], "O91": [9.41, 1.77, 10.04], "O92": [2.25, 12.78, 11.36], "O93": [6.68, 10.66, 5.17], "O94": [5.9, 4.21, 6.9], "O95": [6.75, 7.42, 7.93], "O96": [8.76, 5.26, 10.36], "O97": [12.02, 8.84, 1.9], "O99": [4.64, 8.61, 0.26], "O100": [10.31, 9.82, 10.46], "O101": [0.95, 9.95, 11.3], "O102": [10.91, 7.3, 11.6], "Na105": [2.05, 6.76, 3.9]}}, {"charge": "−1", "unpaired_electrons": 1, "carriers": "some trapped elsewhere in the film", "correction_included_in_hse06_ev": 0.24, "bonds_of_the_added_Na": "O at 2.25, O at 2.28, O at 2.33, O at 2.42 Å", "atoms_with_most_spin": [{"atom": "O86", "spin": 0.79, "from_the_added_atom_angstrom": 3.3, "bonds": "La at 2.51, La at 2.61, La at 2.64, La at 2.93 Å"}, {"atom": "O102", "spin": 0.18, "from_the_added_atom_angstrom": 4.6, "bonds": "La at 2.31, La at 2.45, La at 2.48, La at 2.52 Å"}], "other_minima": [{"uncorrected_energy_over_this_in_hse06_ev": 0.49, "unpaired_electrons": 1}, {"uncorrected_energy_over_this_in_hse06_ev": 0.6, "unpaired_electrons": 1, "carriers": "on or beside the defect"}, {"uncorrected_energy_over_this_in_hse06_ev": 2.98, "unpaired_electrons": 1}], "unpaired_electrons_tried_in_either_method": [1], "starts": {"HSE06": 6, "r²SCAN": 16}, "largest_force_ev_per_angstrom": 0.017, "relaxed_positions_of_atoms_that_moved_over_0.15_angstrom": {"La3": [2.25, 11.19, 9.54], "La8": [2.74, 5.65, 10.33], "La10": [10.54, 7.74, 5.41], "La26": [12.66, 10.27, 3.65], "La30": [8.21, 9.93, 3.66], "La31": [2.42, 8.2, 6.82], "La34": [11.39, 6.65, 1.96], "La38": [4.96, 8.52, 9.82], "La39": [-0.34, 10.76, 6.7], "La41": [2.22, 9.06, 0.5], "O48": [9.92, 10.84, 5.18], "O51": [4.9, 6.1, 10.03], "O56": [0.6, 8.89, 5.48], "O59": [9.53, 4.07, 7.2], "O62": [0.36, 0.23, 8.91], "O64": [12.33, -0.25, 5.41], "O71": [9.89, 5.96, 3.75], "O72": [10.41, 7.94, 7.85], "O76": [9.76, 10.98, 8.28], "O77": [3.13, 2.02, 2.75], "O79": [2.28, 11.25, 1.76], "O82": [11.73, 5.87, 6.24], "O84": [3.73, 5.19, 2.52], "O88": [8.23, 12.43, 3.13], "O89": [9.71, 5.63, 0.75], "O90": [2.52, 8.56, 2.8], "O91": [9.6, 1.62, 9.95], "O93": [6.62, 10.96, 5.12], "O96": [8.72, 6.08, 9.65], "O97": [10.98, 8.73, 3.03], "O100": [9.98, 8.88, 10.72], "O101": [0.29, 10.6, 11.13], "O102": [12.23, 7.96, 12.38], "Na105": [2.17, 6.56, 3.76]}}, {"charge": "−2", "unpaired_electrons": 0, "lowest_of_the_charges_tried_at_fermi_levels": "above 1.30 eV", "correction_included_in_hse06_ev": 0.59, "bonds_of_the_added_Na": "O at 2.22, O at 2.27, O at 2.33, O at 2.77 Å", "other_minima": [{"uncorrected_energy_over_this_in_hse06_ev": 0.07, "unpaired_electrons": 0}], "unpaired_electrons_tried_in_either_method": [0], "starts": {"HSE06": 2, "r²SCAN": 11}, "largest_force_ev_per_angstrom": 0.007, "relaxed_positions_of_atoms_that_moved_over_0.15_angstrom": {"La3": [2.19, 11.05, 9.64], "La5": [5.74, 3.6, 12.0], "La10": [10.52, 7.8, 5.46], "La31": [2.44, 8.17, 6.89], "La33": [2.15, 3.87, 1.54], "La37": [1.81, 4.57, 6.81], "La41": [2.22, 8.72, 0.64], "O44": [6.06, 3.13, 9.74], "O46": [12.86, 5.2, 3.28], "O48": [10.02, 10.66, 5.07], "O59": [9.58, 4.05, 7.16], "O60": [2.76, 3.67, 8.71], "O62": [0.34, 0.16, 8.94], "O65": [0.01, 1.78, 3.17], "O72": [10.39, 7.94, 7.87], "O77": [3.05, 1.92, 2.71], "O79": [2.4, 11.05, 1.9], "O82": [11.73, 5.93, 6.2], "O84": [4.24, 4.8, 2.06], "O86": [1.97, 6.0, 12.59], "O90": [3.02, 8.27, 2.78], "O96": [8.8, 5.99, 9.69], "O97": [11.89, 8.76, 2.32], "O98": [3.28, 3.46, 11.52], "O101": [0.34, 10.42, 11.12]}}], "notes_on_the_results": {"caution": ["This cell began to crystallise in the search, at one charge or more, by the strength of its Bragg reflections. So its levels and bonds needn't be an amorphous film's, and its searched states are given no formation energy."]}}